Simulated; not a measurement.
{"formula": "Ca3Ir2Ge3", "space_group": "Cmcm", "property": "relaxed structure and formation energy", "method": {"name": "r²SCAN", "program": "dft", "known_error": "On alloys and other crystals with few anions or none in our tests, it missed measured formation enthalpies by 0.05 eV per atom and volumes by 1.5% on average. Its competing phases and elements may have used any of our builds. Put on one zero, their energies agreed within 0.13 meV per atom in nine of ten, but about one magnetic run in fifty ended in another state."}, "notes": ["A learned potential took the relaxation's first steps, and DFT finished it. No distortion of lower symmetry was looked for, except any that an order of spins or orbitals brings, so the crystal may be unstable against one.", "The values with spin–orbit coupling rest on a further run, with no atom moved. All the others leave it out.", "The hull is built from a list of measured and predicted phases of these elements, in the same method. Most of those were relaxed by a learned potential and then loosely by DFT, which in a few left the potential's cell as it was.", "In our tests the cohesive energies of 22 transition metals missed by 0.4 eV per atom on average, and a compound carries its elements' errors in proportion.", "The states at the Fermi level are averaged over about 0.1 eV.", "A label such as Ca1 counts that element's sites, in the structure's order.", "The formation energy is relative to fcc Ca, fcc Ir and diamond Ge.", "Our list of phases has no other structure of this formula, so none was compared."], "values": {"formation_energy_eV_per_atom": -0.731, "energy_above_hull_meV_per_atom": 25, "cohesive_energy_eV_per_atom": 4.75, "band_gap_eV": 0.0, "states_at_fermi_level_per_eV_per_atom": 0.52, "unenhanced_sommerfeld_coefficient_mJ_per_K2_per_mol_of_atoms": 1.22, "density_g_per_cm3": 7.14, "volume_Å3_per_atom": 21.0, "magnetic_order": "none", "formation_energy_with_spin_orbit_eV_per_atom": -0.723, "band_gap_with_spin_orbit_eV": 0.0, "states_at_fermi_level_with_spin_orbit_per_eV_per_atom": 0.51, "dimensions_of_bonding": 3, "is_polar": false, "nearest_neighbours_Å": {"Ir–Ge": 2.46, "Ca–Ge": 3.02, "Ca–Ir": 3.08}, "neighbours": {"Ca1": "5 Ge (2 at 3.02, 2 at 3.07 and 1 at 3.26 Å), 4 Ir at 3.16 Å and 6 Ca at 3.72 Å", "Ca2": "4 Ir (1 at 3.08, 2 at 3.15 and 1 at 3.40 Å), 7 Ge at 3.12 to 3.33 Å and 4 Ca (1 at 3.57 and 3 at 3.72 Å)", "Ir": "4 Ge (2 at 2.46, 1 at 2.52 and 1 at 2.58 Å) and 6 Ca at 3.08 to 3.40 Å", "Ge1": "2 Ir at 2.52 Å (118° apart) and 7 Ca (2 at 3.02, 4 at 3.12 and 1 at 3.26 Å)", "Ge2": "3 Ir (2 at 2.46 and 1 at 2.58 Å), 6 Ca at 3.07 to 3.33 Å and 1 Ge at 3.22 Å"}, "shortest_distances_of_other_pairs_Å": {"Ir–Ir": 3.74}, "lowest_mixture_of_other_formulas": [{"formula": "Ca2IrGe2", "space_group": "C2/m", "share_of_atoms": 0.625, "formation_energy_eV_per_atom": -0.756, "structure_is_from": "OQMD"}, {"formula": "Ca3Ir4Ge4", "space_group": "I-43m", "share_of_atoms": 0.229, "formation_energy_eV_per_atom": -0.747, "structure_is_from": "the Materials Project"}, {"formula": "Ca3Ir2Ge2", "space_group": "Pbcm", "share_of_atoms": 0.146, "formation_energy_eV_per_atom": -0.767, "structure_is_from": "Alexandria"}], "energy_above_that_mixture_meV_per_atom": 25}, "structure": {"cell": {"a": 4.314, "b": 10.747, "c": 14.493}, "sites": [["Ca", "4c", 0, 0.1351, 0.25], ["Ca", "8f", 0, 0.4251, 0.1101], ["Ir", "8f", 0, 0.2888, 0.6013], ["Ge", "4c", 0, 0.8322, 0.25], ["Ge", "8f", 0, 0.1406, 0.0385]], "relaxed_in": "r²SCAN", "before_relaxation": {"source": "a calculated one from the Alexandria database", "space_group": "Cmcm", "cell": {"a": 4.354, "b": 10.784, "c": 14.546}, "sites": [["Ca", "4c", 0, 0.135, 0.25], ["Ca", "8f", 0, 0.4243, 0.111], ["Ir", "8f", 0, 0.289, 0.6004], ["Ge", "4c", 0, 0.8324, 0.25], ["Ge", "8f", 0, 0.1367, 0.0378]]}}, "notes_on_the_results": {"notes": ["The relaxed crystal is itself among the listed phases, one from Alexandria.", "No lower state came from starting with parallel or opposed spins."]}, "run_times": {"relaxation_and_ground_state": ["The learned potential PET-MAD, first guess at the structure, which DFT may not use (16 atoms): 15 s on 4 vCPUs (AMD EPYC).", "r²SCAN single point, 2 runs (16 atoms): 23 s (120 k-points, light settings) and 25 s (40 k-points, spin-polarised) on 4 vCPUs (AMD EPYC).", "r²SCAN single point, 8 runs: from 13 s to 26 s (both of those: 16 atoms, 120 k-points, spin-polarised, light settings) on 16 vCPUs (AMD EPYC), summing to 2.5 min.", "r²SCAN relaxation (16 atoms, 120 k-points, 8 steps): 28 s on 16 vCPUs (AMD EPYC).", "r²SCAN single point with band energies (16 atoms, 180 k-points, bands at 150 k-points): 30 s on 16 vCPUs (AMD EPYC).", "r²SCAN single point with density of states (16 atoms, 54 k-points, 432-point k-mesh for the density of states): 20 s on 16 vCPUs (AMD EPYC).", "r²SCAN+SOC single point with density of states (16 atoms, 54 k-points, 432-point k-mesh for the density of states): 92 s on 16 vCPUs (AMD EPYC).", "Together these used 90 vCPU-minutes."]}}